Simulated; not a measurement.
{"material": "amorphous Al₀.₈Sc₀.₂O₁.₅ on Ge", "family": "amorphous insulators on silicon, germanium and other cubic channels", "design": {"channel": "Ge", "host": "Al", "guest": "Sc", "share": 0.2, "nitrogen": 0}, "what": "one periodic stack of amorphous Al₀.₈Sc₀.₂O₁.₅ and Ge(001), with two interfaces", "formula": "Al48Sc12Ge88O106", "method": "A stack is periodic, with two abrupt interfaces on Ge(001), and has no native oxide, interlayer, hydrogen or fixed charge. The insulator has just enough extra anions to take the electrons of the faces' cut bonds. The insulator was melted and quenched between the faces by the learned potential PET-MAD, with every mass set to 25 u, under restraints that keep the channel whole, its back bonds free of anions, the anions apart and the film unpolarised. Then r²SCAN relaxed it for up to about eight steps at one k-point, with the channel's inner planes held, and lined up the two sides by the potentials at their atoms. The insulator's edges are medians over 6 cells of the glass alone, which PET-MAD quenched and r²SCAN relaxed. They are from PBE0 with 1/ε∞ of exact exchange, in one snapshot of PET-MAD's zero-point and 300 K vibrations. The channel's edges are HSE06's at r²SCAN's lattice, with the valence edge raised as spin–orbit coupling raises r²SCAN's. The code is our DFT code, but for the channel's lattice and spin–orbit shift and the glass's ε∞, which are VASP's.", "check_against_measurements": {"summary": "This method failed its check, against internal photoemission from one group on 12 channels and photoemission from seven groups on silicon. Between channels, a change in the insulator's conduction edge over the channel's valence edge was 0.68 eV off (root mean square), where 0.5 was allowed and predicting no change gives 0.70. A change of insulator was 0.69 eV off for electrons, against 0.64, and 0.87 for holes, against 0.92. Without silica, both were about twice as far off as predicting no change. Against internal photoemission, the conduction edges of insulators other than silica lay 0.5 eV too low on silicon, on average, and 0.5 eV too high on germanium. Barriers for holes were 0.7 eV too high on average, and Al₂O₃'s and HfO₂'s on silicon 0.9 to 2.3 eV too high. Nine of the alloy channels weren't compared, SiGe among them. The channel's gap, which the barrier for electrons subtracts, is unchecked, as are the density, the permittivity and the bonds.", "properties": {}}, "caveats": ["The potential feels no long-range field, and it sets where the ions near the interface end up, and so the interface's dipole. Melting eight pairs again in r²SCAN moved their mean barriers by up to 0.7 eV, and the standard errors leave that out.", "A stack has a gap if r²SCAN gives it over 0.3 eV at its one k-point. The others are averaged in, and the mean is unsound if they are the majority.", "By our own rule, a cell is partly crystallised if its cations' strongest Bragg peak is over half a perfect crystal's. Glassy ones have 0.15 to 0.4 of it, and some lie between.", "The hybrid's gaps of these glasses can miss those of real films by about 2 eV either way. Silica's is 9.9 eV against a measured 8.9 (Afanas'ev and Stesmans, 2000)."], "against_photoemission": "This very pair wasn't compared. In the check's Al₂O₃ on Ge, the insulator's conduction edge over the channel's valence edge is 0.58 eV above one group's measured value, and the barrier for holes is 0.48 eV above what follows from that group's gap of the insulator. This design may miss by another amount.", "this_stack": {"electron_barrier_ev": 2.495, "hole_barrier_ev": 3.87, "r2scan_gap_at_one_k_point_ev": 0.839}, "mean_of_all_stacks": {"electron_barrier_ev": 2.719, "hole_barrier_ev": 3.645, "percent_with_a_gap": 90.0}, "partly_crystallised": false, "strongest_bragg_peak_of_the_cations": 0.156, "mean_atom_of_the_channel_faces": {"bonds_to_insulator_anions": 2.062, "bonds_to_insulator_cations": 0.062, "bonds_along_the_face": 0.0, "share_with_under_four_bonds": 0.0}, "largest_force_left_ev_angstrom": 0.162, "quench_ps": 13.8, "structure_from_learned_potential": {"lattice_angstrom": [[11.361, 0.0, 0.0], [0.0, 11.361, 0.0], [0.0, 0.0, 32.516]], "sites_fractional": [["Ge", 0.9769, 0.9828, 0.4395], ["Ge", 0.2855, 0.2781, 0.4361], ["Ge", 0.0038, 0.4775, 0.4407], ["Ge", 0.2653, 0.7629, 0.427], ["Ge", 0.4968, 0.9419, 0.4429], ["Ge", 0.7765, 0.2848, 0.4486], ["Ge", 0.4888, 0.4991, 0.4316], ["Ge", 0.7908, 0.7412, 0.4391], ["Ge", 0.1322, 0.3686, 0.3929], ["Ge", 0.3924, 0.114, 0.4013], ["Ge", 0.127, 0.8916, 0.3927], ["Ge", 0.373, 0.6217, 0.3859], ["Ge", 0.6402, 0.3812, 0.3972], ["Ge", 0.8672, 0.1315, 0.3996], ["Ge", 0.6394, 0.8521, 0.3955], ["Ge", 0.8986, 0.618, 0.3929], ["Ge", 0.9971, 0.2456, 0.3519], ["Ge", 0.2581, 0.0109, 0.3511], ["Ge", 0.0095, 0.7557, 0.3497], ["Ge", 0.2451, 0.4963, 0.3475], ["Ge", 0.5092, 0.2495, 0.3541], ["Ge", 0.7493, 0.0006, 0.353], ["Ge", 0.5035, 0.75, 0.3484], ["Ge", 0.7568, 0.5035, 0.3507], ["Ge", 0.125, 0.125, 0.3057], ["Ge", 0.375, 0.375, 0.3057], ["Ge", 0.125, 0.625, 0.3057], ["Ge", 0.375, 0.875, 0.3057], ["Ge", 0.625, 0.125, 0.3057], ["Ge", 0.875, 0.375, 0.3057], ["Ge", 0.625, 0.625, 0.3057], ["Ge", 0.875, 0.875, 0.3057], ["Ge", 0.0, 0.0, 0.262], ["Ge", 0.25, 0.25, 0.262], ["Ge", 0.0, 0.5, 0.262], ["Ge", 0.25, 0.75, 0.262], ["Ge", 0.5, 0.0, 0.262], ["Ge", 0.75, 0.25, 0.262], ["Ge", 0.5, 0.5, 0.262], ["Ge", 0.75, 0.75, 0.262], ["Ge", 0.125, 0.375, 0.2184], ["Ge", 0.375, 0.125, 0.2184], ["Ge", 0.125, 0.875, 0.2184], ["Ge", 0.375, 0.625, 0.2184], ["Ge", 0.625, 0.375, 0.2184], ["Ge", 0.875, 0.125, 0.2184], ["Ge", 0.625, 0.875, 0.2184], ["Ge", 0.875, 0.625, 0.2184], ["Ge", 0.0, 0.25, 0.1747], ["Ge", 0.25, 0.0, 0.1747], ["Ge", 0.0, 0.75, 0.1747], ["Ge", 0.25, 0.5, 0.1747], ["Ge", 0.5, 0.25, 0.1747], ["Ge", 0.75, 0.0, 0.1747], ["Ge", 0.5, 0.75, 0.1747], ["Ge", 0.75, 0.5, 0.1747], ["Ge", 0.125, 0.125, 0.131], ["Ge", 0.375, 0.375, 0.131], ["Ge", 0.125, 0.625, 0.131], ["Ge", 0.375, 0.875, 0.131], ["Ge", 0.625, 0.125, 0.131], ["Ge", 0.875, 0.375, 0.131], ["Ge", 0.625, 0.625, 0.131], ["Ge", 0.875, 0.875, 0.131], ["Ge", 0.9934, 0.0068, 0.0876], ["Ge", 0.2504, 0.2494, 0.0869], ["Ge", 0.0032, 0.4987, 0.0876], ["Ge", 0.2426, 0.7556, 0.0861], ["Ge", 0.5013, 0.002, 0.0895], ["Ge", 0.7491, 0.2539, 0.0862], ["Ge", 0.5015, 0.5049, 0.085], ["Ge", 0.7486, 0.7495, 0.0857], ["Ge", 0.1232, 0.3705, 0.0433], ["Ge", 0.3859, 0.1298, 0.0459], ["Ge", 0.1082, 0.8812, 0.0437], ["Ge", 0.3786, 0.6419, 0.0427], ["Ge", 0.6256, 0.3762, 0.0407], ["Ge", 0.877, 0.1323, 0.0423], ["Ge", 0.6238, 0.886, 0.0446], ["Ge", 0.8778, 0.6203, 0.0445], ["Ge", 0.9907, 0.262, 0.9945], ["Ge", 0.2515, 0.0046, 0.0088], ["Ge", 0.9935, 0.7458, 0.9975], ["Ge", 0.2752, 0.4849, 0.0083], ["Ge", 0.5122, 0.2406, 0.9965], ["Ge", 0.7303, 0.0289, 0.0013], ["Ge", 0.4719, 0.8012, 0.9986], ["Ge", 0.7772, 0.4768, 0.0002], ["O", 0.5812, 0.2234, 0.8518], ["O", 0.2539, 0.304, 0.9139], ["Sc", 0.5195, 0.2091, 0.6977], ["Al", 0.2801, 0.5075, 0.5759], ["O", 0.6254, 0.725, 0.5406], ["Al", 0.3601, 0.2447, 0.5258], ["O", 0.2818, 0.485, 0.7532], ["O", 0.4918, 0.3103, 0.5339], ["O", 0.1851, 0.1132, 0.9791], ["Al", 0.8366, 0.8751, 0.921], ["Al", 0.5263, 0.1055, 0.6048], ["O", 0.9702, 0.8142, 0.6108], ["O", 0.7936, 0.1806, 0.8549], ["Al", 0.9834, 0.8767, 0.7103], ["O", 0.2349, 0.2673, 0.488], ["Al", 0.819, 0.7132, 0.6995], ["O", 0.4255, 0.0271, 0.8124], ["O", 0.1157, 0.0645, 0.6447], ["O", 0.8766, 0.1822, 0.6251], ["O", 0.3905, 0.388, 0.4494], ["O", 0.3624, 0.8342, 0.5395], ["Sc", 0.1169, 0.1771, 0.6953], ["O", 0.801, 0.6849, 0.6456], ["O", 0.9433, 0.7338, 0.7343], ["Sc", 0.7027, 0.7495, 0.8369], ["O", 0.3073, 0.4618, 0.6283], ["O", 0.0204, 0.0263, 0.579], ["O", 0.944, 0.3835, 0.8605], ["O", 0.3669, 0.095, 0.5177], ["Al", 0.9766, 0.8866, 0.8371], ["Al", 0.1548, 0.6144, 0.9304], ["O", 0.2295, 0.9229, 0.8283], ["O", 0.8302, 0.6297, 0.8751], ["O", 0.0057, 0.0146, 0.7293], ["O", 0.8006, 0.0618, 0.5414], ["Al", 0.845, 0.4997, 0.8466], ["Al", 0.9384, 0.9956, 0.533], ["O", 0.8669, 0.8744, 0.4507], ["O", 0.0082, 0.5436, 0.9295], ["O", 0.1011, 0.8501, 0.676], ["Al", 0.3365, 0.9917, 0.8571], ["O", 0.5265, 0.5909, 0.4724], ["O", 0.3906, 0.8242, 0.455], ["Al", 0.026, 0.1648, 0.607], ["O", 0.9091, 0.3667, 0.4619], ["O", 0.3672, 0.1373, 0.8777], ["Al", 0.5632, 0.6674, 0.7058], ["O", 0.7155, 0.4552, 0.6324], ["O", 0.4165, 0.893, 0.8905], ["Sc", 0.3518, 0.1397, 0.7716], ["O", 0.0001, 0.029, 0.8181], ["O", 0.2552, 0.7247, 0.9101], ["O", 0.2263, 0.9002, 0.6073], ["O", 0.3261, 0.6795, 0.8108], ["O", 0.7103, 0.2542, 0.4946], ["Al", 0.2191, 0.7937, 0.8025], ["O", 0.3896, 0.383, 0.9923], ["O", 0.8903, 0.5586, 0.7964], ["Sc", 0.3129, 0.2839, 0.6279], ["Al", 0.5059, 0.1741, 0.897], ["O", 0.3083, 0.5841, 0.5275], ["Al", 0.5642, 0.8893, 0.9091], ["Al", 0.8926, 0.3199, 0.7525], ["Sc", 0.8331, 0.338, 0.6679], ["O", 0.8454, 0.8665, 0.6851], ["O", 0.6954, 0.4629, 0.544], ["Al", 0.2588, 0.7811, 0.5746], ["O", 0.5932, 0.0441, 0.8987], ["O", 0.1249, 0.6946, 0.9769], ["O", 0.6618, 0.3134, 0.692], ["O", 0.1238, 0.1951, 0.8715], ["Al", 0.3129, 0.6311, 0.7452], ["O", 0.4786, 0.3119, 0.648], ["Al", 0.6408, 0.3187, 0.5383], ["Al", 0.2418, 0.8123, 0.6947], ["O", 0.5645, 0.8094, 0.688], ["Sc", 0.0754, 0.3972, 0.902], ["Sc", 0.1212, 0.354, 0.5258], ["O", 0.2335, 0.7774, 0.7481], ["O", 0.0218, 0.2811, 0.5681], ["O", 0.6165, 0.123, 0.9839], ["Al", 0.3655, 0.5914, 0.6483], ["Sc", 0.693, 0.9051, 0.5449], ["O", 0.9535, 0.2556, 0.7063], ["Al", 0.554, 0.4972, 0.8602], ["O", 0.467, 0.48, 0.8135], ["O", 0.2521, 0.5063, 0.9544], ["O", 0.4687, 0.6428, 0.7471], ["Al", 0.7597, 0.5193, 0.7634], ["O", 0.3674, 0.1185, 0.6051], ["Sc", 0.9641, 0.1959, 0.8453], ["Al", 0.5072, 0.6514, 0.8007], ["O", 0.6733, 0.0035, 0.8101], ["O", 0.5512, 0.9316, 0.495], ["O", 0.5434, 0.0644, 0.6581], ["Al", 0.284, 0.0343, 0.6419], ["Al", 0.8204, 0.5544, 0.6147], ["O", 0.2995, 0.6679, 0.6883], ["Al", 0.2922, 0.8688, 0.9242], ["Al", 0.045, 0.0924, 0.7726], ["Al", 0.3691, 0.3891, 0.9367], ["O", 0.8933, 0.753, 0.9518], ["O", 0.936, 0.4612, 0.6317], ["O", 0.0782, 0.5039, 0.4901], ["O", 0.3227, 0.661, 0.6014], ["Al", 0.0784, 0.9237, 0.6212], ["O", 0.6988, 0.4348, 0.861], ["O", 0.7518, 0.5465, 0.9536], ["O", 0.544, 0.9828, 0.5717], ["O", 0.4404, 0.2786, 0.7485], ["O", 0.8554, 0.6271, 0.5671], ["O", 0.8745, 0.363, 0.9843], ["O", 0.5124, 0.5586, 0.6678], ["Al", 0.9621, 0.7433, 0.5616], ["O", 0.3069, 0.2838, 0.813], ["O", 0.3407, 0.9256, 0.6784], ["O", 0.1739, 0.7041, 0.4642], ["O", 0.4403, 0.467, 0.8967], ["O", 0.2172, 0.9963, 0.9094], ["O", 0.5014, 0.0235, 0.7378], ["O", 0.1169, 0.2848, 0.6372], ["O", 0.5458, 0.7996, 0.9523], ["O", 0.0168, 0.0303, 0.4886], ["Al", 0.0521, 0.3976, 0.606], ["O", 0.9788, 0.2334, 0.7859], ["Al", 0.7289, 0.606, 0.5298], ["O", 0.1226, 0.4938, 0.5714], ["Al", 0.4978, 0.9445, 0.6899], ["O", 0.2955, 0.1673, 0.6778], ["Al", 0.1664, 0.6254, 0.5089], ["O", 0.7887, 0.6509, 0.4824], ["O", 0.0369, 0.242, 0.9422], ["Al", 0.4366, 0.9714, 0.5327], ["O", 0.7988, 0.979, 0.9572], ["O", 0.1839, 0.1361, 0.7535], ["Sc", 0.464, 0.7027, 0.5119], ["O", 0.0672, 0.7656, 0.8128], ["O", 0.8468, 0.4459, 0.7239], ["O", 0.6477, 0.1984, 0.5871], ["O", 0.1853, 0.5251, 0.8805], ["O", 0.2754, 0.3361, 0.5621], ["O", 0.7043, 0.8425, 0.8914], ["O", 0.766, 0.3555, 0.7877], ["Al", 0.5444, 0.9553, 0.7873], ["Al", 0.6731, 0.0837, 0.8533], ["O", 0.5292, 0.6519, 0.8588], ["O", 0.6665, 0.5965, 0.7997], ["O", 0.4835, 0.2631, 0.9406], ["O", 0.5583, 0.8048, 0.7992], ["Al", 0.8274, 0.839, 0.6323], ["Al", 0.7751, 0.1063, 0.5929], ["Al", 0.5876, 0.4187, 0.6577], ["Al", 0.3749, 0.3935, 0.7807], ["Al", 0.9437, 0.7026, 0.7882], ["Al", 0.7079, 0.3007, 0.8349], ["O", 0.7518, 0.9485, 0.6067], ["O", 0.8812, 0.8499, 0.5357], ["O", 0.1171, 0.7282, 0.549], ["O", 0.3401, 0.8927, 0.9777], ["Al", 0.1609, 0.1403, 0.9259], ["O", 0.9478, 0.9075, 0.8879], ["Sc", 0.3367, 0.6099, 0.8691], ["O", 0.8537, 0.809, 0.8121], ["Al", 0.2689, 0.2482, 0.8625], ["Al", 0.8675, 0.6118, 0.9268], ["O", 0.7092, 0.6305, 0.7227]]}, "structure_after_r2scan": {"lattice_angstrom": [[11.361, 0.0, 0.0], [0.0, 11.361, 0.0], [0.0, 0.0, 32.516]], "sites_fractional": [["Ge", 0.9708, 0.9773, 0.438], ["Ge", 0.2795, 0.2736, 0.4342], ["Ge", 0.9967, 0.4719, 0.4381], ["Ge", 0.26, 0.7588, 0.4257], ["Ge", 0.4902, 0.938, 0.4412], ["Ge", 0.7701, 0.2806, 0.4466], ["Ge", 0.4833, 0.4937, 0.4306], ["Ge", 0.7828, 0.7373, 0.4367], ["Ge", 0.1284, 0.3658, 0.3916], ["Ge", 0.3878, 0.1105, 0.401], ["Ge", 0.1241, 0.8888, 0.3923], ["Ge", 0.3693, 0.618, 0.3858], ["Ge", 0.6372, 0.3808, 0.3966], ["Ge", 0.863, 0.1271, 0.399], ["Ge", 0.6333, 0.8503, 0.3949], ["Ge", 0.8942, 0.6158, 0.392], ["Ge", 0.9932, 0.2422, 0.3509], ["Ge", 0.2553, 0.0083, 0.3502], ["Ge", 0.0073, 0.7529, 0.3491], ["Ge", 0.2429, 0.4937, 0.3465], ["Ge", 0.5068, 0.2476, 0.3536], ["Ge", 0.7464, 0.9974, 0.352], ["Ge", 0.4996, 0.747, 0.3478], ["Ge", 0.7543, 0.5015, 0.3495], ["Ge", 0.125, 0.125, 0.3057], ["Ge", 0.375, 0.375, 0.3057], ["Ge", 0.125, 0.625, 0.3057], ["Ge", 0.375, 0.875, 0.3057], ["Ge", 0.625, 0.125, 0.3057], ["Ge", 0.875, 0.375, 0.3057], ["Ge", 0.625, 0.625, 0.3057], ["Ge", 0.875, 0.875, 0.3057], ["Ge", 0.0, 0.0, 0.262], ["Ge", 0.25, 0.25, 0.262], ["Ge", 0.0, 0.5, 0.262], ["Ge", 0.25, 0.75, 0.262], ["Ge", 0.5, 0.0, 0.262], ["Ge", 0.75, 0.25, 0.262], ["Ge", 0.5, 0.5, 0.262], ["Ge", 0.75, 0.75, 0.262], ["Ge", 0.125, 0.375, 0.2184], ["Ge", 0.375, 0.125, 0.2184], ["Ge", 0.125, 0.875, 0.2184], ["Ge", 0.375, 0.625, 0.2184], ["Ge", 0.625, 0.375, 0.2184], ["Ge", 0.875, 0.125, 0.2184], ["Ge", 0.625, 0.875, 0.2184], ["Ge", 0.875, 0.625, 0.2184], ["Ge", 0.0, 0.25, 0.1747], ["Ge", 0.25, 0.0, 0.1747], ["Ge", 0.0, 0.75, 0.1747], ["Ge", 0.25, 0.5, 0.1747], ["Ge", 0.5, 0.25, 0.1747], ["Ge", 0.75, 0.0, 0.1747], ["Ge", 0.5, 0.75, 0.1747], ["Ge", 0.75, 0.5, 0.1747], ["Ge", 0.125, 0.125, 0.131], ["Ge", 0.375, 0.375, 0.131], ["Ge", 0.125, 0.625, 0.131], ["Ge", 0.375, 0.875, 0.131], ["Ge", 0.625, 0.125, 0.131], ["Ge", 0.875, 0.375, 0.131], ["Ge", 0.625, 0.625, 0.131], ["Ge", 0.875, 0.875, 0.131], ["Ge", 0.993, 0.0062, 0.0877], ["Ge", 0.2499, 0.2493, 0.0871], ["Ge", 0.0022, 0.4989, 0.0876], ["Ge", 0.2413, 0.7556, 0.0862], ["Ge", 0.5016, 0.0022, 0.0894], ["Ge", 0.7484, 0.2541, 0.086], ["Ge", 0.4998, 0.5056, 0.0851], ["Ge", 0.7476, 0.7495, 0.0859], ["Ge", 0.122, 0.3699, 0.0429], ["Ge", 0.384, 0.1286, 0.0456], ["Ge", 0.1069, 0.8808, 0.0432], ["Ge", 0.3749, 0.6412, 0.0419], ["Ge", 0.6218, 0.3752, 0.0404], ["Ge", 0.8743, 0.1298, 0.0419], ["Ge", 0.6224, 0.8849, 0.0438], ["Ge", 0.8752, 0.6201, 0.0441], ["Ge", 0.9869, 0.2623, 0.9955], ["Ge", 0.2501, 0.0037, 0.0087], ["Ge", 0.9901, 0.7456, 0.997], ["Ge", 0.2727, 0.4836, 0.008], ["Ge", 0.5088, 0.2385, 0.9961], ["Ge", 0.7269, 0.0282, 0.0003], ["Ge", 0.4678, 0.8012, 0.9985], ["Ge", 0.7744, 0.4755, 0.0007], ["O", 0.5695, 0.221, 0.8507], ["O", 0.2457, 0.3006, 0.9133], ["Sc", 0.5034, 0.2017, 0.6964], ["Al", 0.2624, 0.5004, 0.5743], ["O", 0.6123, 0.7213, 0.538], ["Al", 0.345, 0.2382, 0.5245], ["O", 0.2669, 0.4827, 0.753], ["O", 0.4779, 0.3013, 0.5332], ["O", 0.1889, 0.1138, 0.9783], ["Al", 0.8263, 0.8704, 0.9197], ["Al", 0.51, 0.0994, 0.6031], ["O", 0.9536, 0.8076, 0.6088], ["O", 0.782, 0.1772, 0.853], ["Al", 0.9676, 0.8707, 0.7086], ["O", 0.2245, 0.2664, 0.4859], ["Al", 0.8042, 0.7055, 0.6974], ["O", 0.4107, 0.0234, 0.8108], ["O", 0.098, 0.0572, 0.6424], ["O", 0.8604, 0.1759, 0.6232], ["O", 0.3861, 0.3809, 0.4474], ["O", 0.3491, 0.8285, 0.538], ["Sc", 0.0975, 0.1678, 0.6932], ["O", 0.7842, 0.6771, 0.6434], ["O", 0.9276, 0.7277, 0.7326], ["Sc", 0.688, 0.7466, 0.8346], ["O", 0.2913, 0.4554, 0.6264], ["O", 0.0032, 0.0192, 0.5772], ["O", 0.934, 0.3788, 0.8604], ["O", 0.3504, 0.0888, 0.5154], ["Al", 0.9638, 0.8819, 0.8352], ["Al", 0.1491, 0.6106, 0.9301], ["O", 0.2165, 0.9188, 0.8276], ["O", 0.8257, 0.6241, 0.8752], ["O", 0.9917, 0.0097, 0.7269], ["O", 0.7843, 0.0549, 0.5396], ["Al", 0.8361, 0.4959, 0.8463], ["Al", 0.9223, 0.989, 0.531], ["O", 0.858, 0.8715, 0.448], ["O", 0.0024, 0.5403, 0.9301], ["O", 0.0854, 0.8436, 0.6743], ["Al", 0.3243, 0.9876, 0.8563], ["O", 0.5162, 0.5813, 0.4733], ["O", 0.3868, 0.8186, 0.4535], ["Al", 0.0092, 0.1579, 0.6048], ["O", 0.9048, 0.3596, 0.4596], ["O", 0.3561, 0.1339, 0.8765], ["Al", 0.5481, 0.6612, 0.7035], ["O", 0.6965, 0.4485, 0.6307], ["O", 0.407, 0.8899, 0.8895], ["Sc", 0.3335, 0.1358, 0.7705], ["O", 0.9858, 0.0246, 0.8162], ["O", 0.2489, 0.7205, 0.909], ["O", 0.21, 0.8947, 0.6053], ["O", 0.3147, 0.6771, 0.8096], ["O", 0.7002, 0.2529, 0.4927], ["Al", 0.2067, 0.7906, 0.8013], ["O", 0.3871, 0.383, 0.9913], ["O", 0.876, 0.5539, 0.7955], ["Sc", 0.2946, 0.2771, 0.6265], ["Al", 0.4951, 0.1704, 0.8959], ["O", 0.2936, 0.5764, 0.5264], ["Al", 0.5547, 0.8864, 0.908], ["Al", 0.8773, 0.3151, 0.7509], ["Sc", 0.8156, 0.332, 0.6663], ["O", 0.8306, 0.8587, 0.6829], ["O", 0.6795, 0.4587, 0.5425], ["Al", 0.244, 0.776, 0.5727], ["O", 0.5826, 0.0407, 0.8971], ["O", 0.1202, 0.6966, 0.9751], ["O", 0.6444, 0.3075, 0.6902], ["O", 0.1135, 0.1909, 0.8712], ["Al", 0.2987, 0.6276, 0.7437], ["O", 0.4604, 0.3047, 0.6471], ["Al", 0.6265, 0.3138, 0.5363], ["Al", 0.226, 0.8064, 0.6929], ["O", 0.5486, 0.8032, 0.6857], ["Sc", 0.0657, 0.393, 0.9023], ["Sc", 0.105, 0.348, 0.523], ["O", 0.2216, 0.7744, 0.7468], ["O", 0.0057, 0.2731, 0.5654], ["O", 0.6145, 0.1237, 0.9828], ["Al", 0.3481, 0.5856, 0.6465], ["Sc", 0.6761, 0.9, 0.5429], ["O", 0.935, 0.2482, 0.705], ["Al", 0.543, 0.4929, 0.858], ["O", 0.4536, 0.4758, 0.8119], ["O", 0.2459, 0.5029, 0.9541], ["O", 0.4544, 0.6385, 0.7453], ["Al", 0.7453, 0.5144, 0.7622], ["O", 0.3512, 0.1125, 0.6031], ["Sc", 0.9533, 0.1916, 0.8445], ["Al", 0.493, 0.6485, 0.7988], ["O", 0.658, 0.0036, 0.8075], ["O", 0.5408, 0.932, 0.4938], ["O", 0.5266, 0.0581, 0.6562], ["Al", 0.267, 0.0276, 0.6398], ["Al", 0.8012, 0.5465, 0.6118], ["O", 0.282, 0.6613, 0.6868], ["Al", 0.2845, 0.8649, 0.9239], ["Al", 0.0275, 0.0888, 0.7706], ["Al", 0.3617, 0.3857, 0.9361], ["O", 0.8858, 0.7507, 0.9514], ["O", 0.9164, 0.4524, 0.6289], ["O", 0.0669, 0.5011, 0.488], ["O", 0.305, 0.6555, 0.6], ["Al", 0.0618, 0.917, 0.619], ["O", 0.6885, 0.4323, 0.859], ["O", 0.7462, 0.5428, 0.9537], ["O", 0.5276, 0.9764, 0.5703], ["O", 0.4226, 0.2732, 0.7471], ["O", 0.8394, 0.6211, 0.5648], ["O", 0.8727, 0.3633, 0.9841], ["O", 0.4948, 0.5522, 0.666], ["Al", 0.9462, 0.737, 0.5596], ["O", 0.2913, 0.2801, 0.8119], ["O", 0.3249, 0.9191, 0.6763], ["O", 0.169, 0.7037, 0.4637], ["O", 0.4315, 0.4622, 0.8953], ["O", 0.2082, 0.9921, 0.9093], ["O", 0.4859, 0.0177, 0.7357], ["O", 0.098, 0.2779, 0.6351], ["O", 0.5391, 0.798, 0.9516], ["O", 0.005, 0.0243, 0.4878], ["Al", 0.0331, 0.3895, 0.6034], ["O", 0.9626, 0.2291, 0.7846], ["Al", 0.7138, 0.6006, 0.5268], ["O", 0.1056, 0.4857, 0.5695], ["Al", 0.4816, 0.9381, 0.6879], ["O", 0.2761, 0.159, 0.6756], ["Al", 0.1542, 0.6211, 0.5072], ["O", 0.7741, 0.6434, 0.4792], ["O", 0.0315, 0.2383, 0.943], ["Al", 0.4217, 0.9663, 0.5307], ["O", 0.7903, 0.9764, 0.9554], ["O", 0.1662, 0.1339, 0.7519], ["Sc", 0.4515, 0.6964, 0.5103], ["O", 0.0544, 0.7614, 0.8107], ["O", 0.8325, 0.441, 0.7225], ["O", 0.6318, 0.1908, 0.5859], ["O", 0.177, 0.52, 0.8803], ["O", 0.2588, 0.3283, 0.5606], ["O", 0.6935, 0.8384, 0.8897], ["O", 0.7505, 0.3499, 0.7856], ["Al", 0.5296, 0.9528, 0.7854], ["Al", 0.6608, 0.0809, 0.8514], ["O", 0.5171, 0.6478, 0.8569], ["O", 0.6521, 0.5935, 0.7979], ["O", 0.4742, 0.2574, 0.9401], ["O", 0.5455, 0.8023, 0.7974], ["Al", 0.8104, 0.8311, 0.6303], ["Al", 0.759, 0.0991, 0.5913], ["Al", 0.5694, 0.4116, 0.6561], ["Al", 0.3598, 0.3891, 0.7796], ["Al", 0.9305, 0.6969, 0.7865], ["Al", 0.6964, 0.2973, 0.8334], ["O", 0.736, 0.9419, 0.6051], ["O", 0.865, 0.8432, 0.5336], ["O", 0.1024, 0.7228, 0.5473], ["O", 0.3352, 0.8903, 0.9771], ["Al", 0.1564, 0.1382, 0.9258], ["O", 0.9356, 0.9022, 0.8859], ["Sc", 0.327, 0.6053, 0.8677], ["O", 0.8407, 0.804, 0.8104], ["Al", 0.258, 0.2456, 0.8619], ["Al", 0.8618, 0.6085, 0.9271], ["O", 0.6936, 0.6239, 0.7207]]}, "definitions": "The barrier for holes is the channel's valence edge less the insulator's, and that for electrons is the insulator's conduction edge less the channel's. By our own rule, the glass's valence edge passes over one filled level for every 20 anions, which in oxides usually puts it 0.2 to 0.7 eV under the highest, and with nitrogen can put it further. Its conduction edge passes over up to as many empty levels that are spread over fewer than ten atoms.", "run_times": ["r²SCAN and HSE06 on the channel's crystal in our DFT code (8 atoms): 44 s on 16 vCPUs (Intel Xeon).", "melt, quench and vibrations of the glass with PET-MAD, 6 runs (125 atoms): 2,991 to 3,122 s each on 4 vCPUs (AMD EPYC).", "r²SCAN relaxation of the glass in our DFT code, 6 runs (125 atoms): 108 to 453 s each on 16 vCPUs (AMD EPYC, Intel Xeon).", "levels of the glass in our DFT code, once with HSE06 and twice with dielectric-dependent PBE0, 6 runs (125 atoms): 178 to 411 s each on 16 vCPUs (AMD EPYC, Intel Xeon).", "melt and quench of the insulator on the channel with PET-MAD, 10 runs (254 atoms): 588 to 1,617 s each on 16 vCPUs (AMD EPYC, Intel Xeon).", "r²SCAN relaxation of the stack in our DFT code, 10 runs (254 atoms): 289 to 778 s each on 16 vCPUs (AMD EPYC, Intel Xeon)."]}